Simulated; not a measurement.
{"formula": "AgZnVO4", "space_group": "I-4", "property": "band gap", "method": {"name": "HSE06, without phonons or spin–orbit coupling, but for the values that name the coupling", "program": "dft", "known_error": "In our tests on 25 oxides of early transition metals to which it gave 2 to 4 eV, HSE06 missed the measured gap, mostly an edge of absorption, by 0.4 eV on average, and was usually too wide."}, "notes": ["HSE06's band edges were sought on its k-mesh, at points where the ground state's bands lie at or near their edges, and where its own levels pointed to a narrower gap. So a place that symmetry doesn't fix is usually taken from those bands, and is only rough.", "Coordinates of k are in the reciprocal axes of the conventional cell."], "structure": {"cell": {"a": 5.113, "c": 8.162}, "sites": [["Ag", "2a", 0, 0, 0], ["Zn", "2b", 0, 0, 0.5], ["V", "2c", 0, 0.5, 0.25], ["O", "8g", 0.1582, 0.2746, 0.3704]], "relaxed_in": "r²SCAN", "starting_structure": "a calculated one from the Alexandria database"}, "values": {"band_gap_eV": 3.77, "gap_type": "indirect", "valence_top_at": "zone-boundary point k = (0.5, 0.5, 0)", "conduction_bottom_at": "zone-boundary point k = (0, 0, 1)", "least_direct_gap_eV": 3.85, "least_direct_gap_at": "near k = (0.1, 0.03, 1)", "band_gap_with_spin_orbit_eV": 3.7}, "ground_state": {"method": "r²SCAN", "program": "dft", "energy_above_hull_meV_per_atom": 19, "band_gap_eV": 2.49, "magnetic_order": "none"}, "notes_on_the_results": {"notes": ["The gap with spin–orbit coupling is HSE06's, less the 0.07 eV that the coupling takes from the gap in r²SCAN on this structure."]}, "run_times": {"this_property": ["HSE06 single point with band energies (7 atoms, 5×5×5 k-mesh, bands at 5 k-points): 37 s on 16 vCPUs (Intel Xeon).", "r²SCAN+SOC single point with band energies (7 atoms, 5×5×5 k-mesh, with a search for the band edges over many further k-points): 13 s on 16 vCPUs (AMD EPYC).", "Together these used 13 vCPU-minutes.", "Of these, the runs added for a study of the band edges with spin–orbit coupling (methods run: r²SCAN+SOC) used 3.5 vCPU-minutes.", "A calculation may also rest on runs that weren't added for it."]}}